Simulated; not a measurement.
{"formula": "Y2Bi4S9", "space_group": "P-3c1", "property": "refractive index and optical absorption", "method": {"name": "r²SCAN with spin–orbit coupling, by independent particles, with the shift that would give HSE06's gap without the coupling, and without excitons, local fields or phonons", "program": "dft", "known_error": "In our tests it missed 15 measured gaps of compounds of Tl, Pb or Bi by 0.4 eV on average, mostly too low, and eight refractive indices were 4% too high."}, "notes": ["Each transition is smeared by 0.1 eV, which limits how well an onset is placed.", "The remaining notes are on the crystal's structure and ground state.", "Without spin–orbit coupling, the gap in r²SCAN+rVV10 of a compound of Pb, Bi or Po can be far wider than the real one, as it is in PbTe and Bi₂Te₃.", "With spin–orbit coupling a gap in r²SCAN+rVV10 is usually too narrow, so it needn't be nearer the real one than the gap without."], "caution": "Some of these results are doubtful; see the notes after them.", "structure": {"cell": {"a": 7.016, "c": 18.613}, "sites": [["Y", "4c", 0, 0, 0.1494], ["Bi", "4d", "1/3", "2/3", 0.0175], ["Bi", "4d", "1/3", "2/3", 0.3143], ["S", "6f", 0.2919, 0, 0.25], ["S", "12g", 0.035, 0.3605, 0.9161]], "relaxed_in": "r²SCAN+rVV10", "starting_structure": "a calculated one from the Alexandria database"}, "values": {"refractive_index_at_long_wavelengths": 3.17, "electronic_permittivity": 10.1, "refractive_index_at_589_nm": 4.2, "refractive_index_at_589_nm_by_polarisation": {"across c": 4.14, "along c": 4.31}, "birefringence_at_long_wavelengths": 0.037, "birefringence_at_589_nm": 0.167, "abbe_number": null, "onset_of_direct_absorption_at_1_per_μm_eV": 1.75, "onset_above_band_gap_eV": 0.52, "onset_of_direct_absorption_at_10_per_μm_eV": 2.08, "direct_absorption_at_589_nm_per_μm": 11, "efficiency_of_an_ideal_solar_cell_0.5_μm_thick_by_direct_absorption_percent": 19.8}, "ground_state": {"method": "r²SCAN+rVV10", "program": "dft", "energy_above_hull_meV_per_atom": 52, "magnetic_order": "none"}, "notes_on_the_results": {"notes": ["Every transition is moved up by 0.31 eV, which without the coupling would make the least direct gap 2.16 eV, as in HSE06. The coupling narrows r²SCAN's least direct gap by 0.92 eV, to 0.92 eV, which the shift makes 1.24 eV. It narrows r²SCAN's band gap by 0.92 eV, and the same change turns the 2.16 eV in HSE06 into 1.24 eV.", "Direct absorption that is under 1 per μm, but can still matter in a thick piece, begins at the least direct gap of 1.24 eV.", "The polarisations' onsets lie close together: their spread, from where one reaches 1 per μm to where all do, is 0.02 eV.", "Up to 8 eV, the mean ε₂, smoothed by 0.1 eV, has a peak of 13 at 4.0 eV.", "Light of 589 nm lies above the direct gap, so the index there is the real part of a complex one, which we haven't tested and which can change fast with the wavelength. The mean index rises by 0.0378 from 656 to 486 nm, for an Abbe number of 84.7, which doesn't count, since the crystal absorbs at or near those wavelengths.", "Sunlight (AM1.5G) offers 38.2 mA/cm² above the band gap of 1.24 eV, of which a film 500 nm thick on a mirror, with no reflection at its front, absorbs 23.2. With only the radiative loss of a perfect absorber with that gap, a film's efficiency would be 19.8%.", "Without the coupling, by the same functional and shift, absorption would reach 1 per μm at 2.53 eV, which is 0.37 eV above its band gap of 2.16 eV; the spread between polarisations would be 0.19 eV; the index at 589 nm would be 3.43; a film's efficiency would be 10.9%.", "The remaining notes are on the crystal's structure and ground state.", "The ground state's band edges weren't searched for again with spin–orbit coupling, so its gap with that may be too wide."]}, "run_times": {"this_property": ["r²SCAN single point (30 atoms, 36 k-points): 25 s on 4 vCPUs (AMD EPYC).", "r²SCAN single point (30 atoms, 54 k-points): 11 s on 16 vCPUs (AMD EPYC).", "r²SCAN single point with band energies, 2 runs (30 atoms, 36 k-points): 11 s (bands at 9 k-points) and 13 s (bands at 14 k-points) on 16 vCPUs (AMD EPYC).", "HSE06 single point with band energies (30 atoms, 36 k-points, bands at 3 k-points): 66 s on 32 vCPUs (AMD EPYC).", "r²SCAN+SOC single point with band energies (30 atoms, 36 k-points, with a search for the band edges over many further k-points): 33 s on 16 vCPUs (AMD EPYC).", "r²SCAN+SOC single point with independent-particle optics (30 atoms, 72 k-points, 576-point k-mesh for the optics, 596 bands): 15 min on 16 vCPUs (AMD EPYC).", "r²SCAN single point with independent-particle optics (30 atoms, 72 k-points, 576-point k-mesh for the optics, 298 bands): 2.0 min on 16 vCPUs (AMD EPYC).", "r²SCAN single point with independent-particle optics (30 atoms, 36 k-points, 298 bands, k·p interpolation between the k-points): 2.8 min on 4 vCPUs (AMD EPYC).", "Together these used 5.7 vCPU-hours."]}}